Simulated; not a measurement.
{"formula": "K3Ni2F7", "space_group": "I4/mmm", "property": "lattice thermal conductivity", "of": {"temperature_K": 600}, "method": {"name": "the phonons' Boltzmann equation with three-phonon, four-phonon and isotope scattering but none by spins, and wave-like tunnelling between branches, on forces from r²SCAN+U", "program": "The DFT code, phono3py 4.13 and FourPhonon 1.3, with our own scripts for the force constants", "known_error": "In our tests near 300 K, some in PBEsol, crystals that were too anharmonic for this method or had imaginary modes came out at 0.3 to 4 times the measured value."}, "notes": ["The crystal is taken as perfectly ordered, and any mixing of its elements on one kind of site, as in a solid solution, would usually lower the conductivity, and greatly if their masses differ widely.", "An element's sites are numbered in the order in which the structure lists them.", "Wavevectors q are in the reciprocal axes of the conventional cell.", "The remaining notes are on the crystal's structure and ground state.", "In our tests on five chlorides and bromides, the gap in r²SCAN with a U was up to 1.5 eV too narrow. We have tested no fluoride, whose gap may be several eV too narrow.", "r²SCAN+U can choose the wrong magnetic order, or give one to a crystal that really has none."], "caution": "Some of these results are doubtful; see the notes after them.", "structure": {"cell": {"a": 4.015, "c": 21.018}, "sites": [["K", "2a", 0, 0, 0], ["K", "4e", 0, 0, 0.1845], ["Ni", "4e", 0, 0, 0.4038], ["F", "2b", 0, 0, 0.5], ["F", "4e", 0, 0, 0.3089], ["F", "8g", 0, 0.5, 0.095]], "relaxed_in": "r²SCAN+U (U = 2.4 eV on Ni)", "starting_structure": "a calculated one from the Materials Project"}, "values": {"conductivity_W_per_m_K": null}, "ground_state": {"method": "r²SCAN+U", "program": "dft", "energy_above_hull_meV_per_atom": 0, "magnetic_order": "antiferromagnetic"}, "notes_on_the_results": {"notes": ["The conductivity isn't settled, since in displacements as large as thermal motion's at 600 K the cubic forces are 32.4% of the harmonic ones, and we trust force constants of the lattice at rest only up to 30%. The fitted force constants give no imaginary phonon.", "Its phonons' widths are on average 10.8% of their frequencies, where we trust this perturbation theory only up to 8%. Without four-phonon scattering, whose calculated rates are unsure once they are so high, the mean width would be 5.5%. The solution itself came to 1.48 W/(m K), as a mean over directions. That and the figures below may be far off, and count as no values. In our tests, crystals that were too anharmonic mostly came out at 0.4 to 0.9 times their measured conductivities, but CuI at 4 times. The force constants were fitted to the forces in 40 randomly displaced supercells, with Born charges found by perturbation theory with PBEsol+U, on the crystal as relaxed in that, with a U of 6.2 eV on Ni.", "By direction, the solution came to 1.71 W/(m K) in the plane of a and b, and 1.04 along c.", "The forces are those of the antiferromagnetic state that was calculated, at 0 K. Its spins then have less symmetry than the crystal, so the fit averages the force constants over their domains, and misses the harmonic forces by 0.5%. Heat that the spins carry is left out, and so is their scattering of phonons. That scattering would lower the lattice's part, above all where the spins are disordered. In our test at 300 K, MnF₂, MnO and MnTe, and NiO and Fe₂O₃ with a U, came out at 0.7 to 1.4 times their measured conductivities, but Cr₂O₃ at 3.4 times.", "The heat capacity is 2.84 MJ/(m³ K). In displacements as large as classical thermal motion's, the cubic forces are 32% of the harmonic ones. The strongest bonds set that figure, which says little of a loosely held atom. Over all the modes, most of which carry little heat, the phonons' widths are on average 10.8% of their frequencies, and would be 5.5% without four-phonon scattering. Four-phonon collisions make 26% of the scattering of those that carry the heat.", "Half of the heat is carried by phonons below 66 cm⁻¹, and nine tenths below 267, in a spectrum that reaches 531. Half is carried by free paths of over 4.5 nm, in modes that hold 1.2% of the heat capacity. Half is carried by phonons that are faster than 2.7 km/s, and half by those that live longer than 1.5 ps. These medians follow whichever modes still carry the heat, so more scattering can raise them.", "By frequency, in steps of 50 cm⁻¹ from zero, the shares of the heat are 36, 31, 8, 7, 6, 5, 2 and 2%, with 4% above 400. By branch, counted from the lowest at each wavevector, the first 6 carry 21, 20, 19, 6, 4 and 1%, and the other 30 together 28%.", "These are the 8 modes with the largest shares of the heat on this mesh of 726 wavevectors, each with its number of equivalent wavevectors, its frequency, speed and lifetime, and their joint share: branch 3 at q = (1/11, 0, 1/3), ×8, 49 cm⁻¹, 5.3 km/s, 4.2 ps, 5.2%; branch 3 at q = (1/11, 0, 0), ×4, 45 cm⁻¹, 5.7 km/s, 4.6 ps, 4.2%; branch 1 at q = (1/11, 0, 0), ×4, 19 cm⁻¹, 2.7 km/s, 14 ps, 2.9%; branch 2 at q = (1/11, 0, 1/3), ×8, 30 cm⁻¹, 3.4 km/s, 4.6 ps, 2.4%; branch 1 at q = (0, 0, 1/3), ×2, 13 cm⁻¹, 2.4 km/s, 40 ps, 1.9%; branch 2 at q = (0, 0, 1/3), ×2, 13 cm⁻¹, 2.4 km/s, 40 ps, 1.9%; branch 3 at q = (1/11, 1/11, 1/3), ×8, 62 cm⁻¹, 4.9 km/s, 1.9 ps, 1.8%; branch 3 at q = (0, 0, 1/3), ×2, 30 cm⁻¹, 5.5 km/s, 6.7 ps, 1.7%. The modes nearest Γ also stand for the longer waves that the mesh misses, so their shares, and those of the lowest frequencies, depend on the mesh. The four-phonon rates are sampled at random, so the lifetime and share of a mode that is scattered mostly that way can be far off.", "It would be 34% higher without four-phonon scattering, the same with one isotope of each element, and the same by relaxation times, which treat every collision as resisting the flow. Tunnelling between modes gives 32% of it, or 0.48 W/(m K), which is left out of the shares of the heat above. Our own correction for the longest sound waves, which phono3py's mesh samples poorly, gives 8% of the conductivity. In grains of 100 nm, whose walls scatter every phonon, it is 1.38 W/(m K), or 93% as much. That includes 0.48 W/(m K) of tunnelling, which was calculated again with the walls' scattering added to the modes' widths. Of the heat in those grains, tunnelling aside, half is carried below 76 cm⁻¹ and nine tenths below 272, and the lowest three branches carry 57%. With tunnelling, the conductivity within such a grain is 1.61 W/(m K) along a, 1.61 along b and 0.94 along c. Tunnelling isn't calculated again for the mean values without four-phonon scattering and with one isotope of each element, but is held at 0.48 W/(m K).", "By the fitted force constants, the lowest optical mode at Γ is 69 cm⁻¹, moving the atoms mostly perpendicular to c, with 35% of its kinetic energy on F (22% on F3 and 13% on F2), 34% on K (34% on K2) and 31% on Ni; and the lowest mode of the waves that double the cell, at the zone-boundary point q = (0, 0, 1), is 30 cm⁻¹, moving the atoms mostly perpendicular to c, with 37% of its kinetic energy on F (22% on F3), 35% on Ni and 28% on K (15% on K2 and 14% on K1). Under 40 cm⁻¹ the fit can be off by tens of cm⁻¹, and can hide a weak instability. A mode can be low because its atoms are heavy, so these shares needn't show which atom is held most loosely.", "At 600 K its phonons are strongly damped. Heat then also shifts their frequencies, which is left out, and can change the value by a third or more.", "A separate calculation of its harmonic spectrum, by frozen waves, found no imaginary mode at its own wavevectors."]}, "run_times": {"this_property": ["Drawing of randomly displaced supercells: 2 s on 4 vCPUs (AMD EPYC).", "r²SCAN+U single point, 44 runs (spin-polarised): from 13 s (72 atoms, 2 k-points) to 79 s (120 atoms, 6 k-points) on 16 vCPUs (AMD EPYC), summing to 28 min.", "PBEsol+U single point (24 atoms, 32 k-points, spin-polarised): 16 s on 4 vCPUs (AMD EPYC).", "PBEsol+U single point (24 atoms, 160 k-points, spin-polarised): 16 s on 16 vCPUs (AMD EPYC).", "PBEsol+U relaxation (24 atoms, 32 k-points, spin-polarised, 5 steps): 12 s on 16 vCPUs (AMD EPYC).", "PBEsol+U single point with band energies, 3 runs (24 atoms, 160 k-points, spin-polarised): from 20 s (bands at 15 k-points) to 27 s (bands at 64 k-points) on 16 vCPUs (AMD EPYC), summing to 68 s.", "PBEsol+U DFPT permittivity and Born charges with their ground state (24 atoms, 36 k-points, spin-polarised): 3.0 min on 16 vCPUs (AMD EPYC).", "phono3py and FourPhonon, phonon Boltzmann transport with three-phonon scattering and randomly sampled four-phonon processes, after a fit of force constants to given forces (12 atoms, 726 three-phonon q-points): 4.2 min on 16 vCPUs (Intel Xeon).", "Together these used 9.7 vCPU-hours."]}}